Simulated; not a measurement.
{"formula": "Cr2GaN", "space_group": "P6_3/mmc", "property": "altermagnetism and spin splitting", "method": {"name": "r²SCAN", "program": "dft", "known_error": "Its classing of a given order agreed with a second analysis for all 137 antiferromagnets in our tests, so it is as sure as the calculated order and structure."}, "notes": ["The remaining notes are on the crystal's structure and ground state.", "r²SCAN can give a metal moments that are too large, or that the real one lacks, and can choose the wrong order."], "caution": "The crystal's structure or ground state is in some doubt; see the notes after the results.", "structure": {"cell": {"a": 2.881, "c": 12.94}, "sites": [["Cr", "4f", "1/3", "2/3", 0.5898], ["Ga", "2c", "1/3", "2/3", 0.25], ["N", "2a", 0, 0, 0]], "relaxed_in": "r²SCAN", "starting_structure": "a calculated one from the Materials Project"}, "values": {"is_altermagnet": false, "largest_spin_moment_within_a_sphere_μB": 2.2, "best_other_order_less_best_altermagnet_meV_per_magnetic_atom": -151}, "measured": ["Measured: ordered moment 1.56 μB (for Cr, 6 K, neutron powder diffraction)."], "ground_state": {"method": "r²SCAN", "program": "dft", "energy_above_hull_meV_per_atom": 32, "magnetic_order": "antiferromagnetic"}, "notes_on_the_results": {"notes": ["In the calculated order, spins are opposed in 1/3 of the Cr–Cr pairs at 2.86 Å and in 2/3 at 2.88 Å. The real crystal's pattern can be another.", "It isn't an altermagnet, since a translation takes one spin's atoms to the other's, which makes the two spins' bands the same at every k-point. Of the orders that were searched, the best altermagnet lies 151 meV per Cr higher. That compares the best order of each sort on the structure and k-points of the search's rougher runs, and so leaves out what each gains by relaxing.", "The remaining notes are on the crystal's structure and ground state.", "In its magnetic order, a distortion strains the crystal by up to 3.0% and shifts atoms by up to 0.06 Å, which is averaged out in the structure that is given."]}}